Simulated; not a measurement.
{"title": "Co-reactant's ligand exchange, on α-cristobalite SiO₂(101) with 4.9 single silanols per nm²: first ZrCp(NMe₂)₃ binds at O–H and loses NMe₂ as HNMe₂; then H₂O replaces the grafted group's NMe₂ with OH, releasing HNMe₂; and in this step H₂O replaces the grafted group's NMe₂ with OH, releasing HNMe₂", "sort": "co-reactant's ligand exchange", "process": "Steps of this sort occur in a co-reactant's half-cycle of atomic layer deposition. These molecules and this surface are one of many combinations that were calculated for comparison, and need not be a working process.", "equation": "O–Zr(C₅H₅)(NMe₂)(OH)* + H₂O → O–Zr(C₅H₅)(OH)₂* + HNMe₂", "notation": "A star marks what is bound to the surface. The atoms before a grafted atom count the surface's hydrogens that its ligands have taken, and it may be bonded to more. Cp is cyclopentadienyl and NMe₂ is dimethylamido.", "surface": "α-cristobalite SiO₂(101) with 4.9 single silanols per nm², carrying the product of O–H* + ZrCp(NMe₂)₃ → O–Zr(C₅H₅)(NMe₂)₂* + HNMe₂, and then of O–Zr(C₅H₅)(NMe₂)₂* + H₂O → O–Zr(C₅H₅)(NMe₂)(OH)* + HNMe₂. Its Zr atom is bonded to one O of the face's own", "molecules": ["ZrCp(NMe₂)₃, (cyclopentadienyl)tris(dimethylamido)zirconium", "H₂O, water", "HNMe₂, dimethylamine"], "series": [{"series": "on α-cristobalite SiO₂(101) with 4.9 single silanols per nm²: first M(C₅H₅)(NMe₂)₃ binds at O–H and loses NMe₂ as HNMe₂; then H₂O replaces the grafted group's NMe₂ with OH, releasing HNMe₂; and in this step H₂O replaces the grafted group's NMe₂ with OH, releasing HNMe₂", "what_changes": "the central atom M", "here": "Zr"}, {"series": "on α-cristobalite SiO₂(101) with 4.9 single silanols per nm²: first a precursor of Zr binds at O–H and loses NMe₂ as HNMe₂; then H₂O replaces the grafted group's NMe₂ with OH, releasing HNMe₂; and in this step H₂O replaces the grafted group's NMe₂ with OH, releasing HNMe₂", "what_changes": "the rest of the precursor", "here": "ZrCp(NMe₂)₃"}, {"series": "on α-cristobalite SiO₂(101) with 4.9 single silanols per nm²: H₂O replaces one NMe₂ of grafted ZrCp(NMe₂)₃ after another", "what_changes": "the number of ligands already replaced", "here": 1}], "method": {"slab": "The slab was cut from the bulk crystal, with two sheets of tetrahedra. Its lowest layers are held at the bulk's places, and their cut bonds are capped with H. Its top was annealed with the learned potential PET-MAD-S 1.6, and r²SCAN+rVV10 then chose among several forms. The cell has r²SCAN+rVV10's own lattice constants. For this record DFT relaxed all but the 40 held atoms of the slab's 133 (ZrSi₃₂C₇H₂₇NO₆₅), in a periodic cell of 12.86 by 12.86 Å at 99° (1.63 nm²) that is 25 Å high. Any DFT that went into making the slab beforehand, as for its lattice constants, was done in our DFT code, another plane-wave PAW code.", "dft": "Plane-wave PAW DFT in VASP 6.6.1, with a cutoff of 500 eV, the Γ point alone, Gaussian smearing of 0.01 eV and a dipole correction. Each gas is one molecule in a box, at the same cutoff. The PAW datasets are VASP's C_GW_new, H_GW, N_GW_new, O_GW_new, Si and Zr_sv_GW, whose projectors are applied in real space on slabs. Structures were converged on r²SCAN+rVV10's own forces, to 0.03 eV/Å unless a doubt says otherwise, by our optimiser, in which a learned potential only chooses the next point. Each energy is then a single point from a fresh start, with its total moment held at a whole number. Where a closed shell on a slab had orbitals that polarise easily, or a narrow gap, a start with opposed moments was tried too, and a triplet if that won, if the gap was narrow or, in r²SCAN+rVV10, if one atom had filled and empty levels close together. A molecule with a small gap was tried at other total moments. Other methods began from r²SCAN+rVV10's moments, and on a slab kept an open shell's total. The lowest state is given, and that search can miss a lower one. The values in HSE06-D3(BJ), rev-vdW-DF2 and RPBE are such single points on r²SCAN+rVV10's structures, and not those methods' own minima or saddles. RPBE has no dispersion term, so can put a state that dispersion binds, as it does a large adsorbed molecule, far too high. Short launches in RPBE start each run, seed its spins, and print the charges of r²SCAN+rVV10's orbitals, which they then hold still. Their energies and forces, of which VASP can warn, aren't used.", "search": "Paths were searched with the potential PET-MAD (PET-MAD-S 1.6, learned from r²SCAN without spin), with D3(BJ) added. From 3 choices of reacting atoms it relaxed 224 poses with the bonds half made, tried to climb from 16 of them to saddles, and drove the bonds from 20 other starts, and found 23 paths, repeats included. The choices were of these sorts: at the grafted Zr, with the molecule's hydrogen going straight to the NMe₂; at the grafted Zr, with the molecule's proton passed on by an OH bonded to one Si. A second learned potential made 128 further searches for saddles and relaxed 200 poses of the adsorbed gas. The path that is given began as the second potential's proposal. 9 of the lowest paths were then tried in DFT. The record gives one that runs downhill from the gas if there is one, and otherwise the lowest, preferring those without side reactions. Each saddle has a negative curvature in DFT, and was followed down on both sides. A lower path, or another reaction altogether, may exist. Any barrier between the gas and the path's start wasn't searched for in DFT.", "clusters": "A value “on a cluster” is the slab's in HSE06-D3(BJ), plus the named method's less HSE06-D3(BJ)'s on C7H19NO4SiZr, which is cut from each structure around the reacting atoms, with H on its 4 cut bonds. A gas is its own cluster. Those runs are PySCF's, all-electron and scalar-relativistic (X2C), with density fitting and no counterpoise correction. The functionals are in x2c-TZVPPall with added diffuse functions, and the VV10 and rVV10 terms are evaluated on densities that were converged without them. Whatever the cluster leaves out, such as most of a molecule's binding by dispersion, stays the hybrid's. As a test of the cut, the change from r²SCAN+rVV10 to HSE06-D3(BJ) in the barrier differs by 0.01 eV between cluster and slab, or 2% of that value. In six other cases, ωB97M-V's values on a cluster lay a mean 0.07 eV (6%) from its values on the whole slab in our DFT code, mostly binding more, and 0.19 eV (25%) for one adsorption.", "zero_point_terms": "They are harmonic, from the vibrations of 16 atoms at and around the reacting bonds, with all the others held. Each is for r²SCAN+rVV10's own states, and needn't suit a method whose value is between others. DFT's are from central differences of 0.03 Å, which soften the turning of an X–H, so that a free H₂'s or HF's reads up to about 200i cm⁻¹. "}, "known_errors": ["This sort of step missed our check against measurements. Against 4 measured apparent activation energies, of silanes with silica's OH and of water with Al–CH₃, with zero-point terms added, r²SCAN+rVV10 was off by 0.27 eV on average (31% of their mean size), and too low in 2. On the same structures the error was 0.26 eV (30%) in HSE06-D3(BJ), 0.28 eV (33%) in rev-vdW-DF2, 0.48 eV (56%) in RPBE. Of 5 differences over 0.3 eV between those cases, r²SCAN+rVV10 had the right sign in 3, and was off by 0.45 eV (55%) on average. One reference was measured in supercritical CO₂, and one is our slope through two measured rates. No barrier of a metal precursor, or on a nitride, was checked. As a rough test of energies, one molecule's ligand exchanges in r²SCAN+rVV10 released this share of a whole cycle's measured heat, which includes the film's condensation: 72% for Al₂O₃. These checks, and any counts of repeated searches, are from calculations in our DFT code, another code. On our DFT code's structures for 81 cases, VASP's barriers and energies differed from that code's by a mean 0.016 eV in r²SCAN+rVV10 (1.4% of their mean size), by 0.009 eV or less in HSE06-D3(BJ) and RPBE (under 1%), and by 0.031 eV in rev-vdW-DF2 (3%). In the 38 quickest of 64 cases that were repeated whole, r²SCAN+rVV10's values differed by a median 0.013 eV (1%). But three of those searches ended with another path or site, and had values up to fourfold, or 1.5 eV, apart.", "In 97 random steps of this kind, searched with one potential, a second search with twice the tries found a path more than 0.1 eV lower, or one with no barrier, in 16, where barriers averaged 0.9 eV. Three slower ones hadn't ended, and neither search can find a mechanism that wasn't among its routes.", "In our DFT code, a finer k-mesh moved barriers and reaction energies by under 0.01 eV on average (under 1%), and by 0.17 eV at most.", "Energies are electronic ones, extrapolated to no smearing, with no zero-point, thermal or entropy terms and no spin–orbit coupling. They hold for this slab and coverage, and the slab's size wasn't varied for this case."], "reacting_bonds": {"site_and_mechanism": "at the grafted Zr, with the molecule's proton passed on by an OH bonded to one Si", "bonds_to_form": ["Zr111–O134", "H135–O105", "H108–N123"], "bonds_to_break": ["O134–H135", "O105–H108"], "bonds_free_to_break_or_stay": ["Zr111–N123"]}, "outcome": "Two saddles were found on the path. The path's largest rise is from the path's end to the products apart.", "values": [{"quantity": "barrier", "definition": "The energy of saddle 1 less that of the adsorbed complex. It's the path's largest rise from a minimum to a later saddle. The path itself starts 0.14 eV above the latter, and no barrier between those two was calculated. In RPBE, another of the path's saddles or minima gives a larger value, which is the one given.", "eV": {"r²SCAN+rVV10": 0.39, "HSE06-D3(BJ)": 0.41, "rev-vdW-DF2": 0.38, "RPBE": 0.51, "ωB97M-V on a cluster": 0.41}, "agreement": "The slab's 3 methods with dispersion span 0.03 eV, or 8% of r²SCAN+rVV10's value.", "zero_point_term_to_add_eV": {"r²SCAN+rVV10": -0.07}}, {"quantity": "saddle's energy from the gas", "definition": "The energy of saddle 1 less that of the reactants apart. It's negative where the saddle lies below the gas's level. In RPBE, another of the path's saddles or minima gives a larger value, which is the one given.", "eV": {"r²SCAN+rVV10": -0.39, "HSE06-D3(BJ)": -0.31, "rev-vdW-DF2": -0.32, "RPBE": 0.27, "ωB97M-V on a cluster": -0.3}, "agreement": "The slab's 3 methods with dispersion agree on the sign, and span 0.08 eV, or 21% of r²SCAN+rVV10's value. RPBE, without dispersion, has the opposite sign to r²SCAN+rVV10.", "zero_point_term_to_add_eV": {"r²SCAN+rVV10": 0.07}}, {"quantity": "reverse barrier", "definition": "The energy of saddle 1 less that of the path's end. It's the largest such rise on the way back from the path's end. In RPBE, another of the path's saddles or minima gives a larger value, which is the one given.", "eV": {"r²SCAN+rVV10": 1.0, "HSE06-D3(BJ)": 0.94, "rev-vdW-DF2": 0.89, "RPBE": 0.97, "ωB97M-V on a cluster": 1.11}, "agreement": "The slab's 3 methods with dispersion span 0.11 eV, or 11% of r²SCAN+rVV10's value.", "zero_point_term_to_add_eV": {"r²SCAN+rVV10": -0.11}}, {"quantity": "largest rise", "definition": "Each method's own largest rise from one state to a later one, between the reactants and the products, among the states that it calculated. In r²SCAN+rVV10 it's from the path's end to the products apart.", "eV": {"r²SCAN+rVV10": 0.86, "HSE06-D3(BJ)": 0.74, "rev-vdW-DF2": 0.72, "RPBE": 0.51, "ωB97M-V on a cluster": 0.86}, "agreement": "The slab's 3 methods with dispersion span 0.14 eV, or 16% of r²SCAN+rVV10's value.", "zero_point_term_to_add_eV": {"r²SCAN+rVV10": -0.1}}, {"quantity": "adsorption energy", "definition": "The energy of the adsorbed complex less that of the reactants apart. It's negative where the gas binds, before it reacts. Only places near the reacting sites were searched.", "eV": {"r²SCAN+rVV10": -0.78, "HSE06-D3(BJ)": -0.72, "rev-vdW-DF2": -0.7, "RPBE": -0.24, "ωB97M-V on a cluster": -0.71}, "agreement": "The slab's 3 methods with dispersion agree on the sign, and span 0.08 eV, or 10% of r²SCAN+rVV10's value. RPBE, without dispersion, has the same sign as r²SCAN+rVV10.", "zero_point_term_to_add_eV": {"r²SCAN+rVV10": 0.13}}, {"quantity": "reaction energy", "definition": "The energy of the products apart less that of the reactants apart. It's negative where the step releases energy. The surface after was relaxed from this path's end, and may not be in its lowest form.", "eV": {"r²SCAN+rVV10": -0.53, "HSE06-D3(BJ)": -0.51, "rev-vdW-DF2": -0.5, "RPBE": -0.9, "ωB97M-V on a cluster": -0.55}, "agreement": "The slab's 3 methods with dispersion agree on the sign, and span 0.03 eV, or 6% of r²SCAN+rVV10's value. RPBE, without dispersion, has the same sign as r²SCAN+rVV10.", "zero_point_term_to_add_eV": {"r²SCAN+rVV10": 0.08}}, {"quantity": "reaction energy before anything leaves", "definition": "The energy of the path's end less that of the reactants apart.", "eV": {"r²SCAN+rVV10": -1.39, "HSE06-D3(BJ)": -1.25, "rev-vdW-DF2": -1.22, "RPBE": -0.69, "ωB97M-V on a cluster": -1.41}, "agreement": "The slab's 3 methods with dispersion agree on the sign, and span 0.17 eV, or 12% of r²SCAN+rVV10's value. RPBE, without dispersion, has the same sign as r²SCAN+rVV10.", "zero_point_term_to_add_eV": {"r²SCAN+rVV10": 0.18}}, {"quantity": "desorption energy of what leaves", "definition": "The energy of the products apart less that of the path's end. It includes the surface's relaxation afterwards, and no barrier to it was searched for.", "eV": {"r²SCAN+rVV10": 0.86, "HSE06-D3(BJ)": 0.74, "rev-vdW-DF2": 0.72, "RPBE": -0.21, "ωB97M-V on a cluster": 0.86}, "agreement": "The slab's 3 methods with dispersion agree on the sign, and span 0.14 eV, or 16% of r²SCAN+rVV10's value. RPBE, without dispersion, has the opposite sign to r²SCAN+rVV10.", "zero_point_term_to_add_eV": {"r²SCAN+rVV10": -0.1}}], "rate_constants": {"about": "log₁₀ of rates in s⁻¹ over one saddle at one site, by harmonic transition-state theory. Each takes its method's energies, and r²SCAN+rVV10's quantum vibrations of the atoms that the zero-point terms cover, with those under 50 cm⁻¹ raised to that. The spread is that of the methods with dispersion. It isn't the whole error, since tunnelling, other paths, anharmonic motion and the other atoms' entropy are left out. None is given where a barrier is too low for the theory, or from a molecule that the method binds by under 3kT. They haven't been checked against measurements, and aren't rates of growth or etching.", "tables": [{"of": "From the gas over saddle 1. It's for a free site and an ideal gas at 1 Torr, and holds while adsorbed molecules mostly desorb again. None is given where they would mostly fill the site. In RPBE another saddle or minimum gives a larger rise, so there the step is probably slower.", "rates": [{"celsius": 400, "log10_per_second": {"r²SCAN+rVV10": null, "HSE06-D3(BJ)": 4.9, "rev-vdW-DF2": 5.0, "RPBE": 2.5, "ωB97M-V on a cluster": 4.8}}]}, {"of": "From the adsorbed complex over saddle 1. The molecule can desorb instead, so this doesn't rank gases by how readily they react. In RPBE another saddle or minimum gives a larger rise, so there the step is probably slower. Another stretch of the step rises by more than this barrier, so the whole step can be slower.", "rates": [{"celsius": 100, "log10_per_second": {"r²SCAN+rVV10": 9.3, "HSE06-D3(BJ)": 9.1, "rev-vdW-DF2": 9.4, "RPBE": 11.3, "ωB97M-V on a cluster": 9.0}, "spread_in_decades": 0.4}, {"celsius": 200, "log10_per_second": {"r²SCAN+rVV10": 10.4, "HSE06-D3(BJ)": 10.2, "rev-vdW-DF2": 10.5, "RPBE": null, "ωB97M-V on a cluster": 10.1}, "spread_in_decades": 0.4}, {"celsius": 300, "log10_per_second": {"r²SCAN+rVV10": 11.0, "HSE06-D3(BJ)": 10.9, "rev-vdW-DF2": 11.1, "RPBE": null, "ωB97M-V on a cluster": 10.8}, "spread_in_decades": 0.3}, {"celsius": 400, "log10_per_second": {"r²SCAN+rVV10": 11.5, "HSE06-D3(BJ)": 11.4, "rev-vdW-DF2": 11.6, "RPBE": null, "ωB97M-V on a cluster": 11.3}, "spread_in_decades": 0.3}]}, {"of": "Backwards from the path's end over saddle 1. The molecule can desorb instead, so this doesn't rank gases by how readily they react. In RPBE another saddle or minimum gives a larger rise, so there the step is probably slower.", "rates": [{"celsius": 100, "log10_per_second": {"r²SCAN+rVV10": 1.6, "HSE06-D3(BJ)": 2.5, "rev-vdW-DF2": 3.0, "RPBE": null, "ωB97M-V on a cluster": 0.1}, "spread_in_decades": 2.9}, {"celsius": 200, "log10_per_second": {"r²SCAN+rVV10": 4.3, "HSE06-D3(BJ)": 5.0, "rev-vdW-DF2": 5.4, "RPBE": null, "ωB97M-V on a cluster": 3.1}, "spread_in_decades": 2.3}, {"celsius": 300, "log10_per_second": {"r²SCAN+rVV10": 6.1, "HSE06-D3(BJ)": 6.6, "rev-vdW-DF2": 7.0, "RPBE": null, "ωB97M-V on a cluster": 5.1}, "spread_in_decades": 1.9}, {"celsius": 400, "log10_per_second": {"r²SCAN+rVV10": 7.3, "HSE06-D3(BJ)": 7.8, "rev-vdW-DF2": 8.1, "RPBE": null, "ωB97M-V on a cluster": 6.5}, "spread_in_decades": 1.6}]}]}, "notes": ["Where two minima follow each other on the path, the saddle between them wasn't located. They can differ in conformation or in bonding.", "A separate search over sites and conformers found no product of this equation alone that lies more than 0.05 eV below this path's.", "HSE06-D3(BJ)'s exact exchange is on VASP's coarser grid (PRECFOCK = Fast). "], "states": {"about": "All of these are r²SCAN+rVV10's, unless a key names another method. An atom's number is its place in the cell, and a bonded neighbour is any atom within about 1.3 times the sum of the covalent radii, which at a saddle can be a mere contact. Energies count from the surface before the step, with any arriving gas far away. An imaginary wavenumber is from DFT's curvature along a direction that the optimiser's model gave, so its size is roughly a lower limit. Stiff vibrations are the harmonic ones above 1300 cm⁻¹, of the atoms around the reacting bonds alone. A slab's gap and edges are those of the whole thin slab at its k-points, surface states and underside included, so they aren't the material's own. Where a molecule has no bound empty level, its LUMO is a state of its box. The dipole is the whole cell's, and is positive where its positive end is on top. Bader's charges are from VASP's smooth valence density, in basins that critic2 found, and in tests lay up to 0.23 e from those of our DFT code (about 6% of Si's, and 10% of H's). Bader's charges are left out where their basins were doubtful, and on a slab with covalent bonds between like atoms, where their signs can mislead. Hirshfeld's are on another scale, and are usually several times smaller. ", "in_order": [{"state": "the surface before the step", "is": "a minimum", "lengths_Å": {"H108–N123": 2.6, "O105–H108": 0.97, "Zr111–N123": 2.05}, "bonded_neighbours_Å": {"O105": "H108 0.97, Si82 1.63", "H108": "O105 0.97", "Zr111": "O131 1.98, O98 2.01, N123 2.05, C116 2.53, C112 2.53, C115 2.54, C114 2.54, C113 2.54", "N123": "C124 1.45, C122 1.46, Zr111 2.05"}, "hirshfeld_charges_e": {"O105": -0.28, "H108": 0.15, "N123": -0.26}, "gap_eV": {"r²SCAN+rVV10": 4.09, "HSE06-D3(BJ)": 4.98}, "band_edges_from_the_vacuum_eV": {"r²SCAN+rVV10": {"highest_filled": -5.43, "lowest_empty": -1.33}, "HSE06-D3(BJ)": {"highest_filled": -6.01, "lowest_empty": -1.03}}, "dipole_e_Å": 0.38}, {"state": "the arriving gas", "is": "a molecule of H₂O", "lengths_Å": {"O134–H135": 0.96}, "stiff_vibrations_per_cm": [1629, 3778, 3882], "bonded_neighbours_Å": {"O134": "H135 0.96, H136 0.96", "H135": "O134 0.96"}, "bader_charges_e": {"O134": -1.25, "H135": 0.62}, "hirshfeld_charges_e": {"O134": -0.31, "H135": 0.15}, "homo_lumo_gap_eV": {"r²SCAN+rVV10": 7.19, "HSE06-D3(BJ)": 7.95}}, {"state": "the adsorbed complex", "is": "a minimum off the path, the lowest that was found with the gas whole, which may lie at another site", "energy_eV": -0.78, "lengths_Å": {"O134–H135": 0.97, "O134–H101": 1.59, "H136–O106": 1.84}, "bonded_neighbours_Å": {"H101": "O97 1.01", "O106": "H109 0.97, Si83 1.63", "O134": "H135 0.97, H136 0.97", "H135": "O134 0.97", "H136": "O134 0.97"}, "hirshfeld_charges_e": {"H101": 0.11, "O106": -0.26, "O134": -0.24, "H135": 0.13, "H136": 0.12}, "gap_eV": {"r²SCAN+rVV10": 4.11, "HSE06-D3(BJ)": 5.04}, "dipole_e_Å": 0.35}, {"state": "the path's start", "is": "a minimum", "energy_eV": -0.64, "lengths_Å": {"Zr111–O134": 4.27, "H135–O105": 3.03, "H108–N123": 3.31, "O134–H135": 0.96, "O105–H108": 0.99, "Zr111–N123": 2.04}}, {"state": "saddle 1", "is": "a saddle", "energy_eV": -0.39, "lengths_Å": {"Zr111–O134": 3.33, "H135–O105": 3.28, "H108–N123": 3.1, "O134–H135": 0.96, "O105–H108": 0.98, "Zr111–N123": 2.04}, "angles_deg": {"H135–O134–Zr111": 109, "N123–Zr111–O134": 63, "O134–H135–O105": 48, "H108–O105–H135": 17, "O105–H108–N123": 116, "Zr111–N123–H108": 91}, "bonded_neighbours_Å": {"O105": "H108 0.98, Si82 1.62", "H108": "O105 0.98", "Zr111": "O98 1.99, O131 2.01, N123 2.04, C112 2.53, C113 2.53, C114 2.54, C116 2.56, C115 2.57", "N123": "C122 1.44, C124 1.44, Zr111 2.04", "O134": "H135 0.96, H136 0.98", "H135": "O134 0.96"}, "hirshfeld_charges_e": {"O105": -0.29, "H108": 0.12, "N123": -0.27, "O134": -0.23, "H135": 0.17}, "gap_eV": {"r²SCAN+rVV10": 3.64, "HSE06-D3(BJ)": 4.57}, "dipole_e_Å": 0.58}, {"state": "intermediate 1", "is": "a minimum", "energy_eV": -0.48, "lengths_Å": {"Zr111–O134": 2.48, "H135–O105": 3.1, "H108–N123": 3.0, "O134–H135": 0.96, "O105–H108": 0.98, "Zr111–N123": 2.08}}, {"state": "intermediate 2", "is": "a minimum", "energy_eV": -0.6, "lengths_Å": {"Zr111–O134": 2.29, "H135–O105": 1.82, "H108–N123": 1.95, "O134–H135": 0.98, "O105–H108": 0.99, "Zr111–N123": 2.17}}, {"state": "saddle 2", "is": "a saddle", "energy_eV": -0.58, "lengths_Å": {"Zr111–O134": 2.27, "H135–O105": 1.76, "H108–N123": 1.53, "O134–H135": 0.99, "O105–H108": 1.08, "Zr111–N123": 2.23}, "angles_deg": {"H135–O134–Zr111": 114, "N123–Zr111–O134": 71, "O134–H135–O105": 153, "H108–O105–H135": 75, "O105–H108–N123": 164, "Zr111–N123–H108": 102}, "bonded_neighbours_Å": {"O105": "H108 1.08, Si82 1.60", "H108": "O105 1.08", "Zr111": "O98 1.95, O131 2.06, O134 2.27, N123 2.23, C114 2.53, C113 2.53, C115 2.57, C112 2.57, C116 2.61", "N123": "C124 1.46, C122 1.46, Zr111 2.23", "O134": "H136 0.98, H135 0.99, Zr111 2.27", "H135": "O134 0.99"}, "hirshfeld_charges_e": {"O105": -0.3, "H108": 0.09, "N123": -0.22, "O134": -0.24, "H135": 0.13}, "gap_eV": {"r²SCAN+rVV10": 4.03, "HSE06-D3(BJ)": 5.01}, "dipole_e_Å": 0.51}, {"state": "the path's end", "is": "a minimum", "energy_eV": -1.39, "lengths_Å": {"Zr111–O134": 2.02, "H135–O105": 0.98, "H108–N123": 1.02, "O134–H135": 1.95, "O105–H108": 2.13, "Zr111–N123": 2.48}, "bonded_neighbours_Å": {"O105": "H135 0.98, Si82 1.62", "H108": "N123 1.02", "Zr111": "O98 1.99, O134 2.02, O131 2.02, N123 2.48, C114 2.55, C113 2.56, C115 2.58, C112 2.60, C116 2.61", "N123": "H108 1.02, C124 1.47, C122 1.47, Zr111 2.48", "O134": "H136 0.97, Zr111 2.02", "H135": "O105 0.98"}, "hirshfeld_charges_e": {"O105": -0.28, "H108": 0.1, "N123": -0.13, "O134": -0.38, "H135": 0.13}, "gap_eV": {"r²SCAN+rVV10": 4.41, "HSE06-D3(BJ)": 5.32}, "dipole_e_Å": 0.52}, {"state": "the surface after the step", "is": "a minimum", "lengths_Å": {"Zr111–O134": 2.0, "H135–O105": 0.98, "O134–H135": 1.83}, "stiff_vibrations_per_cm": [3369, 3721], "bonded_neighbours_Å": {"O105": "H135 0.98, Si82 1.62", "Zr111": "O131 1.95, O98 1.96, O134 2.00, C114 2.53, C115 2.53, C113 2.54, C116 2.54, C112 2.54", "O134": "H136 0.97, Zr111 2.00", "H135": "O105 0.98"}, "hirshfeld_charges_e": {"O105": -0.29, "O134": -0.38, "H135": 0.12}, "gap_eV": {"r²SCAN+rVV10": 4.91, "HSE06-D3(BJ)": 5.8}, "band_edges_from_the_vacuum_eV": {"r²SCAN+rVV10": {"highest_filled": -6.55, "lowest_empty": -1.64}, "HSE06-D3(BJ)": {"highest_filled": -7.05, "lowest_empty": -1.25}}, "dipole_e_Å": 0.28}, {"state": "the leaving gas", "is": "a molecule of C₂H₇N", "lengths_Å": {"H108–N123": 1.01}, "bonded_neighbours_Å": {"H108": "N123 1.01"}, "bader_charges_e": {"H108": 0.4, "N123": -1.14}, "hirshfeld_charges_e": {"H108": 0.1, "N123": -0.17}, "homo_lumo_gap_eV": {"r²SCAN+rVV10": 5.13, "HSE06-D3(BJ)": 5.6}}]}, "structures": {"about": "Positions in Å of the reacting groups and the atoms that hold them, with the vacuum along +z. The slab is periodic in its plane, so two bonded atoms may be printed a cell apart. The minima and saddles are r²SCAN+rVV10's.", "the path's start": "Si82 3.38 2.77 12.79; O105 3.08 2.14 14.24; H108 3.88 1.83 14.73; Zr111 3.83 -2.28 15.63; C122 5.27 -0.59 17.81; N123 4.20 -0.69 16.84; C124 3.14 0.27 17.09; H125 5.73 0.40 17.78; H126 4.91 -0.77 18.84; H127 6.05 -1.33 17.59; H128 3.52 1.30 17.04; H129 2.68 0.13 18.08; H130 2.35 0.18 16.33; O134 5.50 1.63 15.31; H135 6.06 2.19 14.76; H136 5.86 0.73 15.18", "saddle 1": "Si82 3.39 2.72 12.80; O105 3.05 2.08 14.24; H108 3.76 1.56 14.68; Zr111 3.37 -2.02 15.71; C122 3.50 0.03 18.04; N123 2.80 -0.43 16.86; C124 1.48 0.14 16.73; H125 3.66 1.13 18.01; H126 2.96 -0.19 18.97; H127 4.49 -0.44 18.11; H128 1.53 1.24 16.65; H129 0.83 -0.10 17.59; H130 0.99 -0.22 15.82; O134 5.14 0.79 15.44; H135 5.39 1.08 16.32; H136 5.94 0.37 15.06", "saddle 2": "Si82 3.46 2.62 12.89; O105 3.44 2.05 14.39; H108 2.92 1.34 15.01; Zr111 3.55 -1.48 15.62; C122 2.93 1.15 17.36; N123 2.51 0.42 16.16; C124 1.06 0.48 16.07; H125 2.66 2.21 17.28; H126 2.44 0.75 18.26; H127 4.01 1.09 17.49; H128 0.73 1.53 16.04; H129 0.56 0.01 16.92; H130 0.72 -0.01 15.15; O134 5.04 0.22 15.52; H135 4.71 1.02 15.04; H136 5.93 -0.01 15.16", "the path's end": "Si82 3.51 2.70 12.84; O105 3.30 2.06 14.31; H108 2.13 0.49 15.14; Zr111 3.75 -1.75 15.67; C122 2.11 0.85 17.12; N123 1.95 -0.06 15.98; C124 0.56 -0.54 15.89; H125 1.41 1.70 17.05; H126 1.91 0.32 18.05; H127 3.13 1.23 17.14; H128 -0.15 0.29 15.95; H129 0.34 -1.21 16.73; H130 0.42 -1.09 14.96; O134 4.71 0.02 15.77; H135 3.98 1.48 14.72; H136 5.66 0.03 15.54"}, "run_times": ["search for the lowest product with the learned potential PET-MAD and D3(BJ), 3 runs (136 to 150 atoms): 744 to 1,082 s each on 16 vCPUs (AMD EPYC).", "first guesses at the step's saddles with the learned potential PET-MAD and D3(BJ), 3 runs (136 to 150 atoms): 639 to 862 s each on 16 vCPUs (AMD EPYC).", "relaxations with a learned potential, and not DFT, 4 runs (126 to 140 atoms): 16 to 39 s each on one shared H100.", "checks of the proposed structures with the learned potential PET-MAD and D3(BJ), 4 runs (136 to 150 atoms): 78 to 2,389 s each on 8 vCPUs (AMD EPYC, Intel Xeon).", "search for the step's paths with the learned potential PET-MAD and D3(BJ) (136 atoms): 7,117 s on 16 vCPUs (Intel Xeon).", "searches for saddles and their ends with a learned potential, and not DFT, 3 runs (136 atoms): 10 to 116 s each on one shared H100.", "single points of a molecule or a capped cluster in HSE06-D3(BJ), ωB97M-V, r²SCAN+rVV10, in a triple-zeta basis, in PySCF, 6 runs (23 to 33 atoms): 244 to 460 s each on 16 vCPUs (AMD EPYC, Intel Xeon).", "single points of a molecule or a capped cluster in HSE06-D3(BJ), ωB97M-V, r²SCAN+rVV10, in a triple-zeta basis, in PySCF, 2 runs (3 to 10 atoms): 15 to 24 s each on 8 vCPUs (AMD EPYC, Intel Xeon)."]}